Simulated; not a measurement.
{"formula": "Li2ZrSe3", "space_group": "C2/m", "property": "spin–orbit splittings at the band edges", "method": {"name": "r²SCAN with spin–orbit coupling", "program": "dft", "known_error": "In our tests on 11 semiconductors with no atom heavier than tellurium, r²SCAN's split-off energies were typically 5% under the measured ones (in Carrier and Wei, arXiv:cond-mat/0403409), while its gaps are usually too narrow, and its spin splittings have had only one test against measurement (Sakano et al., arXiv:1205.3005)."}, "notes": ["The bands, and so the gap, were made self-consistent with spin–orbit coupling, with no atom moved.", "The crystal has an inversion, which with time reversal keeps every level twofold, so no band's spins are split.", "Coordinates of k are in the reciprocal axes of the conventional cell.", "The remaining notes are on the crystal's structure and ground state.", "The gap in r²SCAN is typically 20 to 30% too narrow, by our tests."], "values": {"r²SCAN_gap_without_the_coupling_eV": 1.34, "r²SCAN_gap_with_the_coupling_eV": 1.2, "valence_top_at": "Γ", "conduction_bottom_at": "zone-boundary point k = (0, 1, 0)", "valence_split_off_energy_eV": 0.44, "valence_spin_splitting_meV": 0, "valence_spin_splitting_coefficient_α_eV_Å": 0, "conduction_spin_splitting_meV": 0, "conduction_spin_splitting_coefficient_α_eV_Å": 0}, "structure": {"cell": {"a": 6.715, "b": 11.627, "c": 6.762, "beta": 109.43}, "sites": [["Li", "2a", 0, 0, 0], ["Li", "2d", 0, 0.5, 0.5], ["Li", "4g", 0, 0.3318, 0], ["Zr", "4h", 0, 0.1668, 0.5], ["Se", "4i", 0.2365, 0, 0.7455], ["Se", "8j", 0.247, 0.1721, 0.2578]], "relaxed_in": "r²SCAN", "starting_structure": "a calculated one from the Alexandria database"}, "ground_state": {"method": "r²SCAN", "program": "dft", "energy_above_hull_meV_per_atom": 0, "magnetic_order": "none"}, "notes_on_the_results": {"notes": ["Without the coupling, the valence edge at Γ has three levels within 88 meV. With it, the second pair of levels there lies 55 meV lower than the first, and the third 470 meV lower. That fits one threefold level which the crystal field has split, with a split-off energy of 436 meV, though the levels' orbitals weren't examined.", "Without the coupling, the conduction edge isn't a threefold level that lies clear of the other bands, so it gets no split-off energy."]}, "run_times": {"this_property": ["r²SCAN+SOC single point with band energies (12 atoms, 32 k-points, with a search for the band edges over many further k-points): 13 s on 16 vCPUs (Intel Xeon)."]}}